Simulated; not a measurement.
{"step": "CH3N(CH2)CH2CH2N(CH3)CH3* → CH3N(CH)CH2CH2N(CH3)CH3* + H*", "face": "NiAl(110)", "about": "Part of a network of reactions for the thermal atomic layer deposition of NiAl on itself. The slab was cut from the crystal at rev-vdW-DF2's lattice (a = 2.881 Å), and is 6.2 Å thick, with its lowest 50% of atoms held and Al and Ni outermost. In rev-vdW-DF2 it had the lowest surface energy of 8 endings of 5 low-index faces that aren't polar, each in its smallest cell, at chemical potentials midway between those of the film's equilibria with its two neighbouring solids. In rev-vdW-DF2's tests of this slab with Cl, CO and an adatom, a finer k-mesh than the energies' moved an energy of adsorption by up to 0.02 eV (1.2%), a wider cell (where the site was the same) by 0.01 eV (1.1%), and more held layers by 0.04 eV (2.9%), where the percentages are of those energies' mean size.", "method": "Plane-wave PAW DFT in our DFT code. rev-vdW-DF2 made the structures and vibrations, from starts that learned potentials proposed, and r²SCAN+rVV10, optB88-vdW and RPBE are single points on those structures. optB88-vdW is close kin to rev-vdW-DF2, so their agreement shows little, and RPBE has no dispersion, so it binds large fragments too weakly. A star marks what is adsorbed. Each fragment is alone in its cell on a clean face, where a film that grows is crowded and rough. Energies are electronic, with no zero-point energy unless they say so. The slab is Al32Ni32, with its lowest 32 atoms held, in a cell of 0.94 nm² by 25 Å, with a dipole correction. Its k-mesh is 2×2 shifted for structures and 3×3 for energies, which are extrapolated from a Gaussian smearing of 0.2 eV. Each energy had a search for lower electronic states. rev-vdW-DF2's also tested for a magnet, and the other methods have spin only where it found one. Wavenumbers are with the slab held still, so by the reduced mass the stretch of a bond to one of its atoms is too low, by up to about half where that atom is much the lighter. Reactants and products are each at their lowest found, and apart, from runs that aren't among those timed here. Atoms count as bonded within 1.22 times the sum of their covalent radii plus 0.1 Å, and hollows of different stacking aren't told apart.", "search": "The learned potential PET-MAD began 18 scans and 40 guesses with the bonds half made, and refined the lowest, which it also tried at 24 other places. Another learned potential climbed from 32 copies of the lowest tops. DFT tried 2 of the lowest paths, and a lower one may exist. Moves between sites and conformers are taken to be faster than the step. One calculator jumped between all these structures, which is the likely cause of any warning on its trajectory's energy.", "known_errors": ["Against 15 barriers of small molecules on Ru, Rh, Ir and NiAl, derived from measurements (three are those of functionals that match molecular beams, one of them RPBE), the mean absolute error was 0.41 eV (46% of the mean size) in rev-vdW-DF2, 0.50 (55%) in r²SCAN+rVV10, 0.35 (39%) in optB88-vdW and 0.16 (18%) in RPBE. On average rev-vdW-DF2 put the 7 from the gas 0.56 eV (77%) too low, the 5 splittings on the surface 0.29 eV (31%) too low and the 3 recombinations 0.28 eV (22%) too high. In rev-vdW-DF2, 29 differences between them of over 0.2 eV (0.87 on average) were 58% off, and 86% had the right sign. So rev-vdW-DF2 missed our pass mark (0.2 eV and 25%, with differences under 50% off and 85% right in sign). RPBE met it. Trends between faces are barely tested. No measured case had a halogen, a precursor or a large ligand, or was on Mo or a silicide.", "A random 162 steps were searched again on PET-MAD alone, about three times as hard and from another seed. In rev-vdW-DF2 its top was over 0.1 eV lower (about 14% of a typical barrier) in 24, and that much higher in 11. Only 10 of the lower ones were converged saddles that lead to the products, and those were at most 0.5 eV lower.", "As a test of the program alone, VASP made r²SCAN+rVV10 single points on the same structures for 1099 steps of smaller fragments without spin. Its barriers differed from our DFT code's by a mean 0.004 eV (0.6% of their mean size), and by at most 0.03."], "outcome": "The top is a saddle that was converged on DFT's forces, with a negative curvature along its mode. DFT relaxations from its two sides gave the structures before and after it. Those could stop at 0.05 eV/Å, so either may be a shelf and no true minimum.", "top_above_the_reactants_eV": {"rev-vdW-DF2": 0.7, "r²SCAN+rVV10": 0.67, "optB88-vdW": 0.74, "RPBE": 0.88, "range": "0.21 eV, 28% of their mean size (0.07 eV without RPBE)"}, "reaction_energy_eV": {"rev-vdW-DF2": 0.18, "r²SCAN+rVV10": 0.08, "optB88-vdW": 0.22, "RPBE": 0.36, "range": "0.28 eV, 133% of their mean size (0.14 eV without RPBE)", "signs": "agree"}, "rates": {"about": "By transition-state theory, at kT/h over the highest in free energy of the top and the two sides, with no tunnelling, diffusion or count of equivalent paths. Where two fragments meet, a constant is per site, and is to be multiplied by both coverages. The adsorbate's atoms vibrate harmonically on a rigid slab, with imaginary modes and those under 50 cm⁻¹ raised to that, which understates the entropy of what is loosely bound.", "°C": [200, 300, 400], "forward": {"rev-vdW-DF2_zero_point_change_to_the_top_eV": -0.18, "rev-vdW-DF2_prefactor_over_the_top_at_300_°C_per_s": "4.1e+12", "log10_rate_constant_per_s": {"rev-vdW-DF2": [7.1, 8.1, 8.8], "r²SCAN+rVV10": [7.3, 8.3, 9.0], "optB88-vdW": [6.6, 7.7, 8.5], "RPBE": [5.1, 6.5, 7.5], "range": [2.2, 1.8, 1.5], "range_without_RPBE": [0.7, 0.6, 0.5]}}, "backward": {"rev-vdW-DF2_zero_point_change_to_the_top_eV": 0.0, "rev-vdW-DF2_prefactor_over_the_top_at_300_°C_per_s": "9.7e+12", "log10_rate_constant_per_s": {"rev-vdW-DF2": [7.4, 8.4, 9.1], "r²SCAN+rVV10": [6.6, 7.8, 8.6], "optB88-vdW": [7.3, 8.3, 9.1], "RPBE": [7.4, 8.4, 9.1], "range": [0.8, 0.6, 0.5], "range_without_RPBE": [0.8, 0.6, 0.5]}}}, "in_rev-vdW-DF2": {"apart": {"CH3N(CH2)CH2CH2N(CH3)CH3*": "C to 1 Ni; N to 1 Al (×2)", "CH3N(CH)CH2CH2N(CH3)CH3*": "C to 2 Al and 1 Ni; N to 1 Al (×2)", "H*": "H to 1 Al and 2 Ni"}, "along_the_path": {"before": {"eV_against_the_top_on_the_structures_mesh": -0.65, "parting_C1–H2_Å": 1.12, "bonded": "C to 1 Al; N to 1 Al (×2)"}, "top": {"eV_against_the_top_on_the_structures_mesh": 0.0, "parting_C1–H2_Å": 1.77, "bonded": "C to 1 Al and 1 Ni; H to 1 Ni; N to 1 Al (×2)"}, "after": {"eV_against_the_top_on_the_structures_mesh": -0.24, "parting_C1–H2_Å": 2.56, "bonded": "C to 2 Al and 1 Ni; H to 1 Al and 1 Ni; N to 1 Al (×2)"}}, "at_the_top": {"bonds_to_the_slab_Å": {"C1–Al(s)": [2.03], "C1–Ni(s)": [2.05], "H2–Ni(s)": [1.49], "N4–Al(s)": [2.08], "N15–Al(s)": [2.35]}, "own_bonds_Å": {"C1–N4": 1.5, "N4–C5": 1.48, "N4–C9": 1.5, "C9–C12": 1.53, "C12–N15": 1.49, "N15–C16": 1.48, "N15–C20": 1.48}, "bader_charge_e": -1.16, "bader_charges_e": {"C1": -0.48, "N4": -1.11, "C5": 0.28, "C9": 0.27, "C12": 0.28, "N15": -1.05, "C16": 0.29, "C20": 0.28}, "work_function_eV": {"clean": 4.89, "with_it": 3.13}, "d_band_centre_of_the_bonded_atoms_when_clean_eV": -1.53, "largest_move_of_a_slab_atom_Å": 0.27, "wavenumbers_cm-1": "787i 74 95 124 142 176 192 203 245 258 267 274 304 311 366 401 416 428 464 489 560 585 770 790 842 895 912 966 1011 1027 1033 1060 1077 1104 1133 1155 1163 1211 1225 1260 1289 1310 1365 1383 1386 1399 1406 1418 1425 1429 1430 1435 1443 1451 1890 2782 2855 2884 2890 2891 2899 2909 2912 2973 2985 2986 3008 3011 3020", "structure_Å": "C1 0.00 0.00 1.55; H2 1.69 -0.50 1.39; H3 0.01 -0.66 2.44; N4 0.09 1.44 1.98; C5 1.19 1.67 2.93; H6 1.04 1.07 3.84; H7 2.14 1.39 2.45; H8 1.25 2.74 3.20; C9 -1.21 1.89 2.57; H10 -1.42 1.28 3.46; H11 -1.99 1.65 1.82; C12 -1.25 3.39 2.88; H13 -0.50 3.92 2.26; H14 -1.02 3.58 3.95; N15 -2.56 4.04 2.57; C16 -3.70 3.32 3.19; H17 -4.63 3.85 2.93; H18 -3.77 2.30 2.79; H19 -3.58 3.28 4.29; C20 -2.53 5.42 3.11; H21 -2.46 5.39 4.22; H22 -1.66 5.95 2.71; H23 -3.44 5.95 2.80; Al(s) -1.32 -0.41 0.05; Ni(s) 1.25 -0.38 -0.03; Al(s) 0.39 2.08 0.02; Al(s) -2.89 4.28 0.26"}}, "run_times": ["a search for a fragment's poses with the learned potential PET-MAD (87 atoms): 576 s on 16 vCPUs (AMD EPYC).", "a search for a step's saddles with the learned potential PET-MAD (87 atoms): 1,027 s on 16 vCPUs (Intel Xeon).", "rev-vdW-DF2 search for a saddle and its ends in our DFT code, with the learned potential PET-MAD choosing the steps (87 atoms): 409 s on 16 vCPUs (Intel Xeon).", "rev-vdW-DF2 relaxation of a slab in our DFT code (64 atoms): 23 s on 16 vCPUs (AMD EPYC).", "rev-vdW-DF2 single point on a slab in our DFT code, with a search for lower electronic states, 3 runs (64 to 87 atoms): 12 to 196 s each on 16 vCPUs (AMD EPYC).", "r²SCAN+rVV10 single point on a slab in our DFT code, with a search for lower electronic states, 2 runs (64 to 87 atoms): 68 to 349 s each on 16 vCPUs (AMD EPYC).", "optB88-vdW single point on a slab in our DFT code, with a search for lower electronic states, 2 runs (64 to 87 atoms): 25 to 105 s each on 16 vCPUs (AMD EPYC, Intel Xeon).", "RPBE single point on a slab in our DFT code, with a search for lower electronic states, 2 runs (64 to 87 atoms): 17 to 21 s each on 16 vCPUs (AMD EPYC).", "searches for saddles and their ends with a learned potential, and not DFT (87 atoms): 11 s on one shared H100.", "rev-vdW-DF2 force constants of an adsorbate by finite differences in our DFT code, 4 runs (87 atoms): 310 to 526 s each on 16 vCPUs (AMD EPYC, Intel Xeon)."]}